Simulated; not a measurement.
{"material": "CoSi on In₂AsP(001)", "family": "semiconductors under one contact", "design": {"semiconductor": "In2AsP", "face": "(001)", "contact": "CoSi"}, "name": "CoSi on In₂AsP(001)", "semiconductor": "In2AsP", "semiconductor_face": "(001)", "contact": "CoSi", "contact_structure": "FeSi type", "contact_space_group": "P2_13", "spin": "none, so any magnetic order is left out", "terminating_element": null, "segregated_element": null, "method": "Periodic cells of alternating semiconductor and contact, each with two interfaces and its own orientation of the contact, which takes the strain. The learned potential PET-MAD chose each cell's endings and arrangement. Our DFT code then relaxed all but the semiconductor's middle in r²SCAN (PAW, 480 eV). A barrier joins r²SCAN's Fermi level to the bulk's HSE06 band edges through the electrostatic potential in that middle, with spin–orbit coupling in the valence edge. It and the interface energy are means of the cell's two interfaces. The interface energy is against the bulk semiconductor and the strained contact, whose strain energy is the learned potential's, at the chemical potentials given, which are in the middle of any range that is left free, and against the pure element for any added atoms. That with no reservoir has each cell at the potentials that favour it least, of those that the two crystals allow with the difference between the two mixed elements held as given. A relaxation has settled once its forces are under 0.12 eV/Å and the next step promises under 0.03 eV, or once they are under 0.35 eV/Å and two steps have gained under 0.03 eV.", "check_against_measurements": {"summary": "The calculated electron barriers were compared with 84 published values, for cleanly laid metals and a few silicides on 16 semiconductors, and their difference between two semiconductors under one contact was 0.42 eV off (root mean square), or 0.38 eV without two partly finished cases. Diamond, SiC, GaN and ZnO were then set aside, as their barriers had been 0.6 to 1.2 eV off in separate checks of changing the contact, and on the other eleven it was 0.30 eV off, against 0.58 eV for predicting none, with barriers that were 0.16 eV too low on average, and nearly 0.4 eV on ZnS, ZnTe and CdTe. The difference between two contacts on one III–V crystal was worse than predicting none, and so was that between two nitrides or other such compounds on Si or Ge. On Ge, counting a later comparison, six of the seven contacts that were calculated under 0.35 eV measure 0.49 to 0.60. The ordered alloys, InAs, GaSb, AlSb, AlP, BP, BAs, BeTe, CdSe, the polar faces of CdS, compound contacts on any of these but Si and Ge, hole barriers, interface energies and the effect of changing the face are unchecked.", "properties": {"electron barrier": {"bar": "missed, with an error in a change of 0.42 eV, against a bar of 0.40 and 1.50 for predicting no change, once two partly finished cases are counted", "least_change_taken_as_resolved": "0.45 eV"}}, "failed": {"a barrier's change between two contacts on one III–V crystal": "an error in a change of 0.22 eV, against a bar of 0.40 and 0.17 for predicting no change", "a barrier's change between two nitrides or other such compounds on Si or Ge": "an error in a change of 0.36 eV, against a bar of 0.40 and 0.26 for predicting no change"}}, "notes": ["arsenic's chemical potential is against its layers as r²SCAN relaxed them, which lie much further apart than in grey arsenic", "every interface is clean and at 0 K; the search lets the outer 3 to 4 Å of each crystal mix, which for a reactive metal can take up most or all of the contact, as that may be only 11 Å thick", "the search is short and can miss the lowest arrangement, and the barriers have no image lowering or band bending", "the k-mesh is shifted to leave out the zone's centre, so states at a band's very edge aren't sampled; a negative barrier means that the Fermi level lies in the band, and its size is rough", "VASP supplied the band edges' small steps from the k-mesh to the true extrema, and the spin–orbit shift", "the two mixed elements' chemical potentials differ as the energies of formation of InAs and InP do, or as nearly as the contact allows", "In₂AsP is an ordered crystal, which stands for the alloy with equal parts"], "caution": "Some of these results are doubtful; see the notes after them.", "electron_barrier_eV": -0.0, "hole_barrier_eV": 0.76, "hse06_band_gap_eV": 0.75, "interface_energy_J_per_m2": 1.53, "interface_energy_with_no_reservoir_J_per_m2": 1.71, "values_are": "means over the cells", "cells_without_a_result": 0, "barrier_standard_error_eV": 0.08, "barrier_standard_error_is": "from the 0.14 eV by which such a contact's cells usually scatter", "chemical_potentials_against_the_elements_eV": {"In": -0.37, "As": -0.39, "P": -0.37, "Co": -0.49, "Si": -0.49}, "cells": [{"contact_face": "(100)", "contact_strains_percent": [-3.1, -3.1], "area_angstrom2": 36.1, "formula": "As10Co28In20P12Si27", "electron_barrier_eV": -0.11, "hole_barrier_eV": 0.86, "interface_energy_J_per_m2": 1.42, "rough_electron_barriers_at_the_semiconductors_upper_and_lower_faces_from_the_field_in_its_middle_eV": [-0.23, 0.01], "k_mesh": [4, 4, 1], "largest_force_eV_per_angstrom": 0.058, "relaxation_settled": true, "thickest_mixed_layer_angstrom": 0.1, "contact_atoms": 55, "contact_atoms_over_3.6_angstrom_from_the_semiconductors": 37, "structure_from_the_learned_potential": {"lattice_angstrom": [[4.247, 4.248, 0.0], [-4.247, 4.248, 0.0], [0.109, -2.914, 47.39]], "species": ["Co", "Co", "Si", "Si", "Si", "Co", "Si", "Co", "Co", "Co", "Si", "Si", "Si", "Co", "Co", "Si", "P", "P", "P", "In", "In", "As", "As", "In", "In", "P", "P", "In", "In", "As", "As", "In", "In", "P", "P", "In", "In", "As", "As", "In", "In", "P", "P", "In", "In", "As", "As", "In", "In", "P", "P", "In", "In", "As", "As", "In", "In", "Si", "Co", "P", "Co", "Si", "Si", "Co", "Co", "Co", "Co", "Si", "Si", "Si", "Si", "Co", "Co", "Co", "Co", "Si", "Si", "Si", "Si", "Co", "Co", "Co", "Co", "Si", "Si", "Si", "Si", "Co", "Co", "Co", "Co", "Si", "Si", "Si", "Si", "Co", "Co"], "cartesian_positions_angstrom": [[0.169, 4.127, -18.731], [-4.074, 4.131, -18.723], [2.251, 4.99, -18.654], [-1.998, 4.983, -18.644], [0.116, 2.029, -17.816], [2.282, 2.892, -17.805], [0.113, 6.318, -17.799], [-1.963, 2.898, -17.789], [1.383, 5.041, -16.524], [-2.884, 4.955, -16.432], [-0.676, 4.165, -16.389], [3.524, 4.151, -16.304], [1.339, 2.954, -15.641], [-0.757, 2.051, -15.622], [-0.849, 6.267, -15.512], [-2.839, 2.807, -15.356], [-2.254, 5.167, -14.239], [0.081, 2.018, -13.591], [0.147, 6.492, -13.522], [0.061, 4.242, -12.188], [4.147, 4.239, -11.942], [-2.085, 4.255, -10.565], [2.042, 4.254, -10.437], [2.124, 2.091, -8.949], [2.123, 6.422, -8.95], [0.0, 6.372, -7.501], [0.0, 2.124, -7.501], [0.0, 0.0, -6.048], [0.0, 4.248, -6.048], [2.124, 4.248, -4.501], [-2.124, 4.248, -4.501], [2.124, 2.124, -2.952], [2.124, 6.372, -2.952], [0.0, 6.372, -1.5], [0.0, 2.124, -1.5], [0.0, 0.0, -0.047], [0.0, 4.248, -0.047], [2.124, 4.248, 1.5], [-2.124, 4.248, 1.5], [2.124, 2.124, 3.048], [2.124, 6.372, 3.048], [0.0, 6.372, 4.501], [0.0, 2.124, 4.501], [0.0, 0.0, 5.954], [0.0, 4.248, 5.954], [2.124, 4.248, 7.501], [-2.124, 4.248, 7.501], [2.113, 2.124, 9.04], [2.121, 6.373, 9.041], [-0.006, 6.368, 10.495], [-0.005, 2.116, 10.51], [0.034, 4.249, 11.939], [-4.217, 4.233, 11.948], [-2.089, 4.274, 13.528], [2.149, 4.269, 13.53], [-2.365, 2.158, 15.097], [1.766, 2.15, 15.086], [-0.623, 1.26, 17.492], [1.434, 6.288, 17.516], [-0.623, 5.509, 17.529], [1.518, 2.034, 17.526], [1.573, 4.166, 18.192], [-2.748, 4.168, 18.199], [-0.625, 3.381, 18.407], [-0.622, 7.565, 18.444], [0.277, 5.445, 19.69], [0.27, 1.204, 19.708], [-1.895, 2.064, 19.724], [-1.91, 6.303, 19.769], [0.237, 3.37, 20.56], [0.241, 7.616, 20.571], [2.404, 4.231, 20.657], [-1.843, 4.225, 20.664], [1.511, 2.106, 21.946], [1.513, 6.351, 21.936], [-0.564, 1.251, 21.99], [-0.562, 5.497, 21.991], [-2.689, 4.189, 22.827], [1.559, 4.193, 22.824], [-0.609, 3.333, 22.892], [-0.608, 7.58, 22.89], [0.276, 1.21, 24.182], [0.277, 5.458, 24.181], [-1.891, 2.067, 24.239], [-1.891, 6.315, 24.24], [0.233, 3.372, 25.075], [0.233, 7.619, 25.073], [2.399, 4.228, 25.13], [-1.848, 4.228, 25.13], [1.514, 2.106, 26.424], [1.515, 6.352, 26.421], [-0.566, 1.249, 26.489], [-0.564, 5.494, 26.488], [-2.687, 4.19, 27.32], [1.562, 4.19, 27.325], [-0.607, 3.336, 27.373], [-0.605, 7.582, 27.367]]}, "structure_relaxed_in_r2scan": {"lattice_angstrom": [[4.247, 4.248, 0.0], [-4.247, 4.248, 0.0], [0.055, -2.906, 47.447]], "species": ["Co", "Co", "Si", "Si", "Si", "Co", "Si", "Co", "Co", "Co", "Si", "Si", "Si", "Co", "Co", "Si", "P", "P", "P", "In", "In", "As", "As", "In", "In", "P", "P", "In", "In", "As", "As", "In", "In", "P", "P", "In", "In", "As", "As", "In", "In", "P", "P", "In", "In", "As", "As", "In", "In", "P", "P", "In", "In", "As", "As", "In", "In", "Si", "Co", "P", "Co", "Si", "Si", "Co", "Co", "Co", "Co", "Si", "Si", "Si", "Si", "Co", "Co", "Co", "Co", "Si", "Si", "Si", "Si", "Co", "Co", "Co", "Co", "Si", "Si", "Si", "Si", "Co", "Co", "Co", "Co", "Si", "Si", "Si", "Si", "Co", "Co"], "cartesian_positions_angstrom": [[0.209, 4.115, -18.751], [-4.027, 4.124, -18.738], [2.296, 4.969, -18.694], [-1.952, 4.964, -18.685], [0.163, 2.016, -17.851], [2.336, 2.863, -17.811], [0.164, 6.299, -17.84], [-1.923, 2.886, -17.794], [1.438, 5.02, -16.544], [-2.832, 4.942, -16.405], [-0.633, 4.172, -16.432], [3.577, 4.15, -16.354], [1.384, 2.936, -15.707], [-0.7, 2.051, -15.631], [-0.8, 6.271, -15.489], [-2.794, 2.776, -15.4], [-2.261, 5.286, -14.217], [0.036, 2.037, -13.574], [0.245, 6.499, -13.525], [-0.035, 4.253, -12.167], [4.093, 4.242, -11.949], [-2.147, 4.25, -10.543], [1.991, 4.24, -10.443], [2.122, 2.09, -8.944], [2.121, 6.397, -8.949], [0.0, 6.372, -7.501], [0.0, 2.124, -7.501], [0.0, 0.0, -6.048], [0.0, 4.248, -6.048], [2.124, 4.248, -4.501], [-2.124, 4.248, -4.501], [2.124, 2.124, -2.952], [2.124, 6.372, -2.952], [0.0, 6.372, -1.5], [0.0, 2.124, -1.5], [0.0, 0.0, -0.047], [0.0, 4.248, -0.047], [2.124, 4.248, 1.5], [-2.124, 4.248, 1.5], [2.124, 2.124, 3.048], [2.124, 6.372, 3.048], [0.0, 6.372, 4.501], [0.0, 2.124, 4.501], [0.0, 0.0, 5.954], [0.0, 4.248, 5.954], [2.124, 4.248, 7.501], [-2.124, 4.248, 7.501], [2.133, 2.124, 9.042], [2.138, 6.372, 9.042], [0.013, 6.367, 10.488], [0.014, 2.117, 10.495], [0.053, 4.245, 11.93], [-4.199, 4.236, 11.937], [-2.074, 4.296, 13.503], [2.167, 4.29, 13.51], [-2.402, 2.189, 15.071], [1.754, 2.177, 15.066], [-0.632, 1.259, 17.491], [1.422, 6.275, 17.481], [-0.633, 5.512, 17.542], [1.51, 2.02, 17.498], [1.567, 4.154, 18.2], [-2.745, 4.151, 18.202], [-0.624, 3.387, 18.383], [-0.625, 7.575, 18.421], [0.265, 5.452, 19.653], [0.262, 1.21, 19.675], [-1.9, 2.065, 19.718], [-1.916, 6.308, 19.761], [0.227, 3.373, 20.564], [0.23, 7.62, 20.573], [2.393, 4.23, 20.638], [-1.853, 4.224, 20.643], [1.506, 2.097, 21.948], [1.507, 6.342, 21.936], [-0.574, 1.25, 21.997], [-0.573, 5.496, 21.998], [-2.697, 4.185, 22.83], [1.551, 4.188, 22.828], [-0.613, 3.337, 22.89], [-0.613, 7.586, 22.888], [0.268, 1.216, 24.197], [0.269, 5.465, 24.196], [-1.896, 2.061, 24.248], [-1.897, 6.31, 24.249], [0.227, 3.374, 25.084], [0.227, 7.621, 25.085], [2.392, 4.218, 25.141], [-1.855, 4.22, 25.141], [1.508, 2.097, 26.449], [1.514, 6.343, 26.444], [-0.573, 1.249, 26.504], [-0.57, 5.496, 26.504], [-2.696, 4.187, 27.334], [1.554, 4.186, 27.341], [-0.614, 3.342, 27.397], [-0.609, 7.584, 27.392]]}}, {"contact_face": "(100)", "contact_strains_percent": [-3.1, -3.1], "area_angstrom2": 90.2, "formula": "As26Co70In50P26Si68", "electron_barrier_eV": 0.06, "hole_barrier_eV": 0.69, "interface_energy_J_per_m2": 1.59, "k_mesh": [4, 4, 1], "largest_force_eV_per_angstrom": 0.101, "relaxation_settled": true, "thickest_mixed_layer_angstrom": 0.2, "contact_atoms": 138, "contact_atoms_over_3.6_angstrom_from_the_semiconductors": 99, "structure_from_the_learned_potential": {"lattice_angstrom": [[-8.495, 4.248, 0.0], [-4.247, -8.496, 0.0], [-4.245, -0.725, 46.413]], "species": ["Co", "Co", "Co", "Co", "Co", "Si", "Si", "Si", "Si", "Si", "Si", "Si", "Co", "Si", "Co", "Si", "Si", "Co", "Co", "Co", "Si", "Co", "Co", "Co", "Co", "Co", "Si", "Si", "Si", "Si", "Si", "P", "Co", "Si", "Co", "P", "Co", "Co", "Si", "Co", "P", "P", "P", "In", "In", "In", "In", "In", "As", "As", "As", "As", "As", "In", "In", "In", "In", "In", "P", "P", "P", "P", "P", "In", "In", "In", "In", "In", "As", "As", "As", "As", "As", "In", "In", "In", "In", "In", "P", "P", "P", "P", "P", "In", "In", "In", "In", "In", "As", "As", "As", "As", "As", "In", "In", "In", "In", "In", "P", "P", "P", "P", "P", "In", "In", "In", "In", "In", "As", "As", "As", "As", "As", "In", "In", "In", "In", "In", "P", "P", "P", "P", "P", "In", "In", "In", "In", "In", "As", "As", "As", "As", "As", "In", "In", "In", "In", "In", "As", "P", "Co", "Si", "Si", "Co", "Co", "Si", "Co", "Si", "Si", "Co", "Si", "Si", "Si", "Si", "Co", "Si", "Co", "Co", "Co", "Co", "Co", "Si", "Co", "Si", "Co", "Co", "Si", "Co", "Si", "Si", "Si", "Si", "Si", "Si", "Si", "Co", "Co", "Co", "Co", "Co", "Co", "Co", "Co", "Co", "Co", "Si", "Si", "Si", "Si", "Si", "Si", "Si", "Si", "Si", "Si", "Co", "Co", "Co", "Co", "Co", "Co", "Co", "Co", "Co", "Co", "Si", "Si", "Si", "Si", "Si", "Si", "Si", "Si", "Si", "Si", "Co", "Co", "Co", "Co", "Co", "Co", "Co", "Co", "Co", "Co", "Si", "Si", "Si", "Si", "Si", "Si", "Si", "Si", "Si", "Si", "Co", "Co", "Co", "Co", "Co"], "cartesian_positions_angstrom": [[-3.471, -1.229, -17.862], [-9.414, -0.388, -17.81], [-4.318, -7.171, -17.807], [-6.885, -3.774, -17.807], [-6.004, 2.166, -17.802], [-5.751, -1.834, -17.753], [-2.317, 0.71, -17.752], [-3.161, -5.242, -17.748], [-8.246, 1.548, -17.736], [-9.12, -4.382, -17.696], [-2.256, -2.951, -16.936], [-5.664, -5.477, -16.921], [-4.46, -3.493, -16.926], [-4.804, 0.484, -16.902], [-1.035, -0.972, -16.907], [-11.598, -4.621, -16.883], [-8.227, -2.078, -16.876], [-6.981, -0.08, -16.838], [-10.384, -2.617, -16.825], [-7.825, -6.018, -16.803], [-4.114, -1.674, -15.658], [-2.964, 0.212, -15.63], [-8.958, 1.061, -15.578], [-9.828, -4.884, -15.564], [-6.459, -2.304, -15.564], [-3.875, -5.703, -15.547], [-5.002, -7.68, -15.48], [-10.156, -0.844, -15.365], [-7.624, -4.241, -15.32], [-6.705, 1.681, -15.294], [-5.199, -4.043, -14.776], [-1.677, -1.485, -14.704], [-8.093, 3.341, -14.68], [-4.344, 1.816, -14.659], [-2.956, -3.284, -14.67], [-7.635, -0.578, -14.634], [-5.429, -0.199, -14.627], [-6.234, -6.007, -14.593], [-11.069, -3.217, -14.555], [-8.885, -2.512, -14.483], [-4.781, -2.209, -13.479], [-4.395, -6.082, -13.342], [-7.605, -6.078, -12.805], [-8.447, 4.093, -12.237], [-8.604, -3.85, -12.135], [-8.565, -0.862, -12.146], [-4.366, 0.135, -12.046], [-4.298, -4.157, -11.641], [-2.104, -0.069, -10.623], [-6.524, -0.004, -10.57], [-10.481, 0.007, -10.506], [-10.667, -4.232, -10.536], [-6.524, -4.134, -10.349], [-6.388, 2.142, -8.98], [-10.633, -2.137, -8.94], [-6.383, -6.412, -8.998], [-6.359, -2.017, -8.884], [-2.092, -2.079, -8.952], [-8.495, -6.372, -7.501], [-8.495, -2.124, -7.501], [-4.247, -6.372, -7.501], [-4.247, -2.124, -7.501], [-8.495, 2.124, -7.501], [-8.495, -4.248, -6.048], [-8.495, 0.0, -6.048], [-4.247, -4.248, -6.048], [-4.247, 0.0, -6.048], [0.0, 0.0, -6.048], [-10.618, -4.248, -4.501], [-10.618, 0.0, -4.501], [-6.371, -4.248, -4.501], [-6.371, 0.0, -4.501], [-2.124, 0.0, -4.501], [-6.371, 2.124, -2.952], [-10.618, -2.124, -2.952], [-6.371, -6.372, -2.952], [-6.371, -2.124, -2.952], [-2.124, -2.124, -2.952], [-8.495, -6.372, -1.5], [-8.495, -2.124, -1.5], [-4.247, -6.372, -1.5], [-4.247, -2.124, -1.5], [-8.495, 2.124, -1.5], [-8.495, -4.248, -0.047], [-8.495, 0.0, -0.047], [-4.247, -4.248, -0.047], [-4.247, 0.0, -0.047], [0.0, 0.0, -0.047], [-10.618, -4.248, 1.5], [-10.618, 0.0, 1.5], [-6.371, -4.248, 1.5], [-6.371, 0.0, 1.5], [-2.124, 0.0, 1.5], [-6.371, 2.124, 3.048], [-10.618, -2.124, 3.048], [-6.371, -6.372, 3.048], [-6.371, -2.124, 3.048], [-2.124, -2.124, 3.048], [-8.495, -6.372, 4.501], [-8.495, -2.124, 4.501], [-4.247, -6.372, 4.501], [-4.247, -2.124, 4.501], [-8.495, 2.124, 4.501], [-8.495, -4.248, 5.954], [-8.495, 0.0, 5.954], [-4.247, -4.248, 5.954], [-4.247, 0.0, 5.954], [0.0, 0.0, 5.954], [-10.618, -4.248, 7.501], [-10.618, 0.0, 7.501], [-6.371, -4.248, 7.501], [-6.371, 0.0, 7.501], [-2.124, 0.0, 7.501], [-6.377, 2.124, 9.031], [-10.619, -2.111, 9.055], [-6.344, -6.375, 9.054], [-6.386, -2.131, 9.041], [-2.154, -2.124, 9.046], [-4.245, 2.094, 10.46], [-8.511, 2.14, 10.475], [-8.492, -2.107, 10.507], [-4.276, -2.194, 10.516], [-4.226, -6.334, 10.553], [-8.484, -4.275, 11.887], [-4.338, -0.048, 11.892], [-12.676, -4.242, 11.937], [-8.494, 0.042, 11.936], [-4.278, -4.243, 12.094], [-2.151, 0.004, 13.337], [-10.543, -4.431, 13.505], [-6.401, 0.137, 13.541], [-10.552, -0.058, 13.586], [-6.487, -4.195, 13.594], [-6.853, -6.451, 14.935], [-1.829, -2.032, 14.958], [-10.42, -2.302, 15.024], [-6.901, -1.954, 15.064], [-5.707, 2.08, 15.3], [-4.343, -2.164, 16.022], [-4.374, -7.789, 16.262], [-8.123, -6.494, 17.253], [-5.049, 0.01, 17.362], [-8.521, -2.478, 17.38], [-1.222, -1.304, 17.385], [-10.778, -3.05, 17.428], [-5.892, -5.791, 17.425], [-7.269, -0.594, 17.45], [-2.441, -3.319, 17.483], [-7.519, 3.389, 17.486], [-4.698, -3.872, 17.527], [-9.338, -4.732, 18.113], [-8.486, 1.167, 18.126], [-2.584, 0.371, 18.127], [-3.398, -5.542, 18.209], [-6.286, 1.739, 18.254], [-5.986, -2.21, 18.288], [-3.754, -1.624, 18.358], [-7.197, -4.169, 18.377], [-9.71, -0.779, 18.384], [-4.668, -7.549, 18.423], [-4.323, 0.588, 19.609], [-7.43, -5.987, 19.628], [-11.101, -4.522, 19.639], [-6.575, -0.035, 19.636], [-1.739, -2.786, 19.657], [-5.179, -5.338, 19.664], [-9.984, -2.588, 19.668], [-7.747, -1.97, 19.688], [-0.607, -0.874, 19.683], [-4.004, -3.41, 19.705], [-5.632, 2.28, 20.469], [-3.088, -1.082, 20.51], [-9.038, -0.245, 20.515], [-6.51, -3.655, 20.527], [-3.945, -7.035, 20.534], [-7.806, 1.728, 20.577], [-1.885, 0.904, 20.584], [-8.688, -4.224, 20.585], [-5.277, -1.658, 20.587], [-2.727, -5.053, 20.6], [-7.256, -0.492, 21.876], [-1.308, -1.339, 21.879], [-8.114, -6.448, 21.868], [-10.66, -3.047, 21.884], [-4.712, -3.887, 21.883], [-5.014, 0.124, 21.92], [-7.556, 3.516, 21.922], [-5.868, -5.822, 21.932], [-8.416, -2.43, 21.928], [-2.459, -3.27, 21.932], [-5.931, -2.193, 22.762], [-8.475, 1.204, 22.756], [-2.533, 0.355, 22.757], [-9.33, -4.754, 22.754], [-3.381, -5.594, 22.766], [-6.298, 1.759, 22.822], [-4.599, -7.583, 22.829], [-7.152, -4.185, 22.829], [-9.696, -0.784, 22.831], [-3.749, -1.632, 22.827], [-7.717, -1.954, 24.119], [-1.767, -2.802, 24.122], [-4.317, 0.593, 24.119], [-11.114, -4.506, 24.12], [-5.168, -5.354, 24.12], [-6.566, -0.021, 24.172], [-0.619, -0.871, 24.178], [-7.417, -5.972, 24.172], [-9.967, -2.572, 24.172], [-4.015, -3.419, 24.174], [-9.046, -0.248, 25.01], [-3.097, -1.1, 25.013], [-5.649, 2.294, 25.007], [-3.951, -7.05, 25.012], [-6.498, -3.651, 25.008], [-5.276, -1.665, 25.063], [-7.826, 1.734, 25.069], [-1.88, 0.882, 25.066], [-8.68, -4.217, 25.06], [-2.729, -5.062, 25.068], [-7.26, -0.491, 26.36], [-1.316, -1.343, 26.37], [-8.111, -6.446, 26.359], [-10.664, -3.043, 26.362], [-4.708, -3.898, 26.359], [-5.008, 0.117, 26.424], [-7.569, 3.518, 26.43], [-5.86, -5.834, 26.422], [-8.417, -2.428, 26.403], [-2.462, -3.278, 26.429], [-5.916, -2.203, 27.244], [-8.476, 1.206, 27.266], [-2.527, 0.351, 27.269], [-9.336, -4.748, 27.246], [-3.384, -5.598, 27.26], [-6.303, 1.763, 27.311], [-4.606, -7.585, 27.322], [-7.149, -4.188, 27.29], [-9.701, -0.784, 27.313], [-3.741, -1.634, 27.32]]}, "structure_relaxed_in_r2scan": {"lattice_angstrom": [[-8.495, 4.248, 0.0], [-4.247, -8.496, 0.0], [-4.246, -0.718, 46.437]], "species": ["Co", "Co", "Co", "Co", "Co", "Si", "Si", "Si", "Si", "Si", "Si", "Si", "Co", "Si", "Co", "Si", "Si", "Co", "Co", "Co", "Si", "Co", "Co", "Co", "Co", "Co", "Si", "Si", "Si", "Si", "Si", "P", "Co", "Si", "Co", "P", "Co", "Co", "Si", "Co", "P", "P", "P", "In", "In", "In", "In", "In", "As", "As", "As", "As", "As", "In", "In", "In", "In", "In", "P", "P", "P", "P", "P", "In", "In", "In", "In", "In", "As", "As", "As", "As", "As", "In", "In", "In", "In", "In", "P", "P", "P", "P", "P", "In", "In", "In", "In", "In", "As", "As", "As", "As", "As", "In", "In", "In", "In", "In", "P", "P", "P", "P", "P", "In", "In", "In", "In", "In", "As", "As", "As", "As", "As", "In", "In", "In", "In", "In", "P", "P", "P", "P", "P", "In", "In", "In", "In", "In", "As", "As", "As", "As", "As", "In", "In", "In", "In", "In", "As", "P", "Co", "Si", "Si", "Co", "Co", "Si", "Co", "Si", "Si", "Co", "Si", "Si", "Si", "Si", "Co", "Si", "Co", "Co", "Co", "Co", "Co", "Si", "Co", "Si", "Co", "Co", "Si", "Co", "Si", "Si", "Si", "Si", "Si", "Si", "Si", "Co", "Co", "Co", "Co", "Co", "Co", "Co", "Co", "Co", "Co", "Si", "Si", "Si", "Si", "Si", "Si", "Si", "Si", "Si", "Si", "Co", "Co", "Co", "Co", "Co", "Co", "Co", "Co", "Co", "Co", "Si", "Si", "Si", "Si", "Si", "Si", "Si", "Si", "Si", "Si", "Co", "Co", "Co", "Co", "Co", "Co", "Co", "Co", "Co", "Co", "Si", "Si", "Si", "Si", "Si", "Si", "Si", "Si", "Si", "Si", "Co", "Co", "Co", "Co", "Co"], "cartesian_positions_angstrom": [[-3.473, -1.231, -17.845], [-9.421, -0.39, -17.802], [-4.315, -7.182, -17.798], [-6.881, -3.781, -17.802], [-6.006, 2.166, -17.802], [-5.739, -1.846, -17.761], [-2.311, 0.706, -17.76], [-3.155, -5.256, -17.754], [-8.241, 1.547, -17.756], [-9.111, -4.392, -17.703], [-2.252, -2.948, -16.953], [-5.653, -5.488, -16.932], [-4.447, -3.511, -16.898], [-4.811, 0.483, -16.907], [-1.031, -0.98, -16.891], [-11.591, -4.631, -16.901], [-8.215, -2.075, -16.909], [-6.976, -0.078, -16.85], [-10.369, -2.626, -16.792], [-7.818, -6.036, -16.784], [-4.128, -1.664, -15.654], [-2.971, 0.211, -15.61], [-8.953, 1.06, -15.578], [-9.825, -4.891, -15.553], [-6.469, -2.307, -15.559], [-3.876, -5.692, -15.505], [-5.006, -7.675, -15.493], [-10.166, -0.821, -15.389], [-7.639, -4.233, -15.331], [-6.698, 1.668, -15.298], [-5.227, -4.042, -14.755], [-1.674, -1.474, -14.714], [-8.095, 3.339, -14.698], [-4.346, 1.813, -14.632], [-2.97, -3.281, -14.65], [-7.632, -0.585, -14.694], [-5.428, -0.233, -14.554], [-6.245, -6.014, -14.606], [-11.076, -3.214, -14.57], [-8.895, -2.476, -14.464], [-4.753, -2.24, -13.47], [-4.406, -6.082, -13.347], [-7.606, -6.053, -12.788], [-8.47, 4.078, -12.27], [-8.623, -3.851, -12.162], [-8.559, -0.907, -12.172], [-4.362, 0.151, -12.079], [-4.292, -4.187, -11.632], [-2.126, -0.08, -10.624], [-6.531, 0.005, -10.593], [-10.46, 0.012, -10.518], [-10.682, -4.246, -10.538], [-6.533, -4.126, -10.349], [-6.391, 2.134, -8.983], [-10.632, -2.14, -8.958], [-6.379, -6.413, -9.01], [-6.356, -2.008, -8.894], [-2.091, -2.086, -8.951], [-8.495, -6.372, -7.501], [-8.495, -2.124, -7.501], [-4.247, -6.372, -7.501], [-4.247, -2.124, -7.501], [-8.495, 2.124, -7.501], [-8.495, -4.248, -6.048], [-8.495, 0.0, -6.048], [-4.247, -4.248, -6.048], [-4.247, 0.0, -6.048], [0.0, 0.0, -6.048], [-10.618, -4.248, -4.501], [-10.618, 0.0, -4.501], [-6.371, -4.248, -4.501], [-6.371, 0.0, -4.501], [-2.124, 0.0, -4.501], [-6.371, 2.124, -2.952], [-10.618, -2.124, -2.952], [-6.371, -6.372, -2.952], [-6.371, -2.124, -2.952], [-2.124, -2.124, -2.952], [-8.495, -6.372, -1.5], [-8.495, -2.124, -1.5], [-4.247, -6.372, -1.5], [-4.247, -2.124, -1.5], [-8.495, 2.124, -1.5], [-8.495, -4.248, -0.047], [-8.495, 0.0, -0.047], [-4.247, -4.248, -0.047], [-4.247, 0.0, -0.047], [0.0, 0.0, -0.047], [-10.618, -4.248, 1.5], [-10.618, 0.0, 1.5], [-6.371, -4.248, 1.5], [-6.371, 0.0, 1.5], [-2.124, 0.0, 1.5], [-6.371, 2.124, 3.048], [-10.618, -2.124, 3.048], [-6.371, -6.372, 3.048], [-6.371, -2.124, 3.048], [-2.124, -2.124, 3.048], [-8.495, -6.372, 4.501], [-8.495, -2.124, 4.501], [-4.247, -6.372, 4.501], [-4.247, -2.124, 4.501], [-8.495, 2.124, 4.501], [-8.495, -4.248, 5.954], [-8.495, 0.0, 5.954], [-4.247, -4.248, 5.954], [-4.247, 0.0, 5.954], [0.0, 0.0, 5.954], [-10.618, -4.248, 7.501], [-10.618, 0.0, 7.501], [-6.371, -4.248, 7.501], [-6.371, 0.0, 7.501], [-2.124, 0.0, 7.501], [-6.372, 2.124, 9.039], [-10.609, -2.112, 9.059], [-6.339, -6.376, 9.061], [-6.382, -2.135, 9.047], [-2.147, -2.123, 9.051], [-4.239, 2.094, 10.461], [-8.507, 2.143, 10.477], [-8.487, -2.115, 10.512], [-4.269, -2.188, 10.515], [-4.215, -6.332, 10.55], [-8.481, -4.284, 11.911], [-4.333, -0.048, 11.9], [-12.668, -4.24, 11.946], [-8.476, 0.04, 11.942], [-4.264, -4.243, 12.098], [-2.145, 0.046, 13.336], [-10.546, -4.419, 13.542], [-6.389, 0.142, 13.546], [-10.531, -0.047, 13.591], [-6.465, -4.168, 13.592], [-6.832, -6.413, 14.959], [-1.844, -2.003, 14.94], [-10.393, -2.265, 15.054], [-6.924, -1.938, 15.095], [-5.671, 2.084, 15.328], [-4.322, -2.199, 15.984], [-4.39, -7.827, 16.25], [-8.133, -6.526, 17.263], [-5.067, -0.01, 17.371], [-8.54, -2.505, 17.367], [-1.245, -1.31, 17.366], [-10.802, -3.084, 17.403], [-5.896, -5.812, 17.415], [-7.274, -0.635, 17.469], [-2.45, -3.336, 17.474], [-7.555, 3.382, 17.541], [-4.699, -3.895, 17.5], [-9.335, -4.755, 18.097], [-8.487, 1.143, 18.083], [-2.584, 0.362, 18.143], [-3.392, -5.561, 18.194], [-6.295, 1.727, 18.229], [-5.971, -2.238, 18.286], [-3.745, -1.645, 18.32], [-7.204, -4.186, 18.365], [-9.712, -0.787, 18.353], [-4.676, -7.571, 18.411], [-4.344, 0.596, 19.575], [-7.436, -5.986, 19.635], [-11.108, -4.514, 19.625], [-6.591, -0.037, 19.644], [-1.75, -2.773, 19.605], [-5.184, -5.334, 19.632], [-9.985, -2.588, 19.663], [-7.761, -1.978, 19.652], [-0.612, -0.871, 19.71], [-4.011, -3.408, 19.702], [-5.645, 2.286, 20.477], [-3.098, -1.074, 20.508], [-9.045, -0.242, 20.503], [-6.515, -3.65, 20.524], [-3.95, -7.024, 20.538], [-7.819, 1.724, 20.56], [-1.893, 0.904, 20.569], [-8.693, -4.224, 20.572], [-5.282, -1.658, 20.569], [-2.731, -5.05, 20.57], [-7.253, -0.495, 21.878], [-1.306, -1.344, 21.885], [-8.11, -6.449, 21.87], [-10.654, -3.051, 21.882], [-4.705, -3.89, 21.882], [-5.019, 0.126, 21.922], [-7.562, 3.516, 21.931], [-5.873, -5.819, 21.935], [-8.419, -2.426, 21.928], [-2.463, -3.269, 21.935], [-5.93, -2.195, 22.764], [-8.475, 1.2, 22.762], [-2.532, 0.354, 22.765], [-9.328, -4.755, 22.761], [-3.378, -5.593, 22.768], [-6.301, 1.771, 22.814], [-4.602, -7.571, 22.819], [-7.155, -4.175, 22.819], [-9.699, -0.773, 22.816], [-3.752, -1.621, 22.816], [-7.726, -1.949, 24.127], [-1.776, -2.796, 24.13], [-4.325, 0.6, 24.129], [-11.122, -4.499, 24.13], [-5.176, -5.346, 24.128], [-6.565, -0.021, 24.176], [-0.617, -0.87, 24.184], [-7.416, -5.969, 24.18], [-9.965, -2.57, 24.176], [-4.014, -3.418, 24.179], [-9.048, -0.245, 25.014], [-3.099, -1.096, 25.019], [-5.651, 2.298, 25.014], [-3.953, -7.044, 25.015], [-6.501, -3.646, 25.012], [-5.276, -1.67, 25.063], [-7.826, 1.729, 25.072], [-1.879, 0.877, 25.07], [-8.68, -4.223, 25.067], [-2.729, -5.067, 25.07], [-7.255, -0.494, 26.382], [-1.306, -1.344, 26.394], [-8.101, -6.448, 26.384], [-10.658, -3.044, 26.38], [-4.703, -3.898, 26.38], [-5.012, 0.122, 26.429], [-7.57, 3.523, 26.438], [-5.865, -5.826, 26.429], [-8.422, -2.421, 26.413], [-2.463, -3.272, 26.433], [-5.919, -2.202, 27.252], [-8.475, 1.205, 27.275], [-2.526, 0.349, 27.278], [-9.337, -4.749, 27.256], [-3.387, -5.596, 27.264], [-6.304, 1.773, 27.316], [-4.607, -7.575, 27.328], [-7.159, -4.177, 27.304], [-9.705, -0.774, 27.323], [-3.745, -1.621, 27.319]]}}, {"contact_face": "(100)", "contact_strains_percent": [-3.1, -3.1], "area_angstrom2": 90.2, "formula": "As25Co70In50P27Si69", "electron_barrier_eV": 0.04, "hole_barrier_eV": 0.71, "interface_energy_J_per_m2": 1.59, "rough_electron_barriers_at_the_semiconductors_upper_and_lower_faces_from_the_field_in_its_middle_eV": [0.17, -0.1], "k_mesh": [4, 4, 1], "largest_force_eV_per_angstrom": 0.113, "relaxation_settled": true, "thickest_mixed_layer_angstrom": 0.9, "contact_atoms": 139, "contact_atoms_over_3.6_angstrom_from_the_semiconductors": 98, "structure_from_the_learned_potential": {"lattice_angstrom": [[-8.495, 4.248, 0.0], [-4.247, -8.496, 0.0], [5.957, 1.864, 46.763]], "species": ["Co", "Co", "Co", "Co", "Co", "Si", "Si", "Si", "Si", "Si", "Si", "Si", "Co", "Si", "Co", "Si", "Co", "Co", "Si", "Co", "Co", "Co", "Si", "Co", "Si", "Co", "Co", "Si", "Si", "Si", "Si", "Si", "Si", "Co", "P", "Co", "Co", "Co", "Co", "Si", "P", "P", "P", "P", "P", "In", "In", "In", "In", "In", "As", "As", "As", "As", "As", "In", "In", "In", "In", "In", "P", "P", "P", "P", "P", "In", "In", "In", "In", "In", "As", "As", "As", "As", "As", "In", "In", "In", "In", "In", "P", "P", "P", "P", "P", "In", "In", "In", "In", "In", "As", "As", "As", "As", "As", "In", "In", "In", "In", "In", "P", "P", "P", "P", "P", "In", "In", "In", "In", "In", "As", "As", "As", "As", "As", "In", "In", "In", "In", "In", "P", "P", "P", "P", "P", "In", "In", "In", "In", "In", "As", "As", "As", "As", "As", "In", "In", "In", "In", "In", "P", "Co", "Si", "Co", "Si", "Co", "Co", "Si", "Si", "Co", "Si", "Si", "Si", "Si", "Si", "Si", "Co", "Co", "Co", "Co", "Co", "Co", "Si", "Co", "Co", "Co", "Si", "Si", "Si", "Si", "Co", "Si", "Si", "Si", "Si", "Si", "Co", "Co", "Co", "Co", "Co", "Co", "Co", "Co", "Co", "Co", "Si", "Si", "Si", "Si", "Si", "Si", "Si", "Si", "Si", "Si", "Co", "Co", "Co", "Co", "Co", "Co", "Co", "Co", "Co", "Co", "Si", "Si", "Si", "Si", "Si", "Si", "Si", "Si", "Si", "Si", "Co", "Co", "Co", "Co", "Co", "Co", "Co", "Co", "Co", "Co", "Si", "Si", "Si", "Si", "Si", "Si", "Si", "Si", "Si", "Si", "Co", "Co", "Co", "Co", "Co"], "cartesian_positions_angstrom": [[-8.505, 3.78, -18.298], [-5.937, 0.382, -18.264], [-3.398, -3.019, -18.26], [-9.339, -2.175, -18.262], [-6.789, -5.564, -18.243], [-7.878, 1.516, -18.216], [-8.722, -4.433, -18.19], [-1.953, 0.688, -18.18], [-2.783, -5.263, -18.184], [-5.319, -1.842, -18.162], [-11.021, -3.516, -17.398], [-1.712, -1.82, -17.384], [-6.228, 2.814, -17.391], [-7.626, -0.972, -17.356], [-7.046, -3.142, -17.351], [-5.066, -4.34, -17.318], [-9.649, 0.261, -17.32], [-4.52, -6.533, -17.309], [-4.313, 1.583, -17.259], [-3.706, -0.563, -17.239], [-7.381, 0.828, -16.074], [-1.475, -0.042, -16.06], [-8.021, 3.084, -16.054], [-4.791, -2.522, -15.998], [-6.317, -6.243, -15.981], [-8.201, -5.132, -15.974], [-10.772, -1.76, -15.972], [-8.813, -2.903, -15.956], [-2.91, -3.777, -15.763], [-5.427, -0.207, -15.617], [-3.954, -7.357, -15.197], [-9.057, -0.429, -15.147], [-6.484, -3.794, -15.126], [-10.491, -4.202, -15.129], [-3.066, -1.313, -15.11], [-9.655, 1.749, -15.116], [-7.144, -1.674, -15.112], [-4.632, -5.058, -14.965], [-3.52, 0.883, -14.772], [-6.808, 2.076, -14.294], [-8.956, -5.717, -13.988], [-10.426, -2.38, -13.774], [-5.584, -6.901, -13.744], [-8.248, -1.959, -13.252], [-8.688, 2.06, -13.114], [-4.122, -4.604, -12.491], [-4.168, 0.26, -12.359], [-8.388, -4.216, -11.923], [-0.136, 0.008, -11.87], [-8.474, 0.013, -11.638], [-6.148, -4.294, -10.601], [-6.147, 0.019, -10.513], [-10.621, -4.206, -10.496], [-2.303, -4.271, -10.501], [-2.298, 0.032, -10.434], [-6.356, 2.143, -8.946], [-10.631, -2.108, -8.92], [-6.374, -6.32, -8.932], [-6.325, -2.169, -8.996], [-2.16, -2.131, -8.948], [-8.495, -6.372, -7.501], [-8.495, -2.124, -7.501], [-4.247, -6.372, -7.501], [-4.247, -2.124, -7.501], [-8.495, 2.124, -7.501], [-8.495, -4.248, -6.048], [-8.495, 0.0, -6.048], [-4.247, -4.248, -6.048], [-4.247, 0.0, -6.048], [0.0, 0.0, -6.048], [-10.618, -4.248, -4.501], [-10.618, 0.0, -4.501], [-6.371, -4.248, -4.501], [-6.371, 0.0, -4.501], [-2.124, 0.0, -4.501], [-6.371, 2.124, -2.952], [-10.618, -2.124, -2.952], [-6.371, -6.372, -2.952], [-6.371, -2.124, -2.952], [-2.124, -2.124, -2.952], [-8.495, -6.372, -1.5], [-8.495, -2.124, -1.5], [-4.247, -6.372, -1.5], [-4.247, -2.124, -1.5], [-8.495, 2.124, -1.5], [-8.495, -4.248, -0.047], [-8.495, 0.0, -0.047], [-4.247, -4.248, -0.047], [-4.247, 0.0, -0.047], [0.0, 0.0, -0.047], [-10.618, -4.248, 1.5], [-10.618, 0.0, 1.5], [-6.371, -4.248, 1.5], [-6.371, 0.0, 1.5], [-2.124, 0.0, 1.5], [-6.371, 2.124, 3.048], [-10.618, -2.124, 3.048], [-6.371, -6.372, 3.048], [-6.371, -2.124, 3.048], [-2.124, -2.124, 3.048], [-8.495, -6.372, 4.501], [-8.495, -2.124, 4.501], [-4.247, -6.372, 4.501], [-4.247, -2.124, 4.501], [-8.495, 2.124, 4.501], [-8.495, -4.248, 5.954], [-8.495, 0.0, 5.954], [-4.247, -4.248, 5.954], [-4.247, 0.0, 5.954], [0.0, 0.0, 5.954], [-10.618, -4.248, 7.501], [-10.618, 0.0, 7.501], [-6.371, -4.248, 7.501], [-6.371, 0.0, 7.501], [-2.124, 0.0, 7.501], [-6.401, 2.118, 9.047], [-10.617, -2.121, 9.027], [-6.396, -6.375, 9.046], [-6.34, -2.125, 9.05], [-2.125, -2.112, 9.063], [-8.486, -2.149, 10.455], [-4.251, -6.354, 10.464], [-4.278, 2.058, 10.5], [-8.503, 2.157, 10.53], [-4.235, -2.097, 10.56], [-8.498, -0.028, 11.888], [-8.575, -4.291, 11.878], [-4.235, -4.26, 11.946], [-12.704, -4.173, 11.963], [-4.274, 0.008, 12.075], [-6.427, -4.283, 13.379], [-10.583, -0.2, 13.495], [-2.069, 0.016, 13.569], [-10.596, -4.209, 13.566], [-6.48, 0.066, 13.588], [-1.702, -2.28, 14.891], [-6.809, -2.182, 14.93], [-6.121, -6.3, 15.054], [-7.081, 2.213, 15.086], [-10.022, -2.189, 15.253], [-4.275, -1.946, 16.138], [-8.206, -2.384, 17.171], [-3.756, -7.046, 17.255], [-2.349, -3.147, 17.304], [-8.859, -0.132, 17.31], [-4.793, 0.061, 17.347], [-7.342, 3.495, 17.35], [-5.392, 2.309, 17.346], [-6.286, -3.666, 17.347], [-5.648, -5.841, 17.408], [-2.768, -0.925, 17.493], [-9.916, -3.664, 18.012], [-3.149, 1.464, 18.036], [-6.593, -1.082, 18.058], [-3.987, -4.522, 18.06], [-9.076, 2.319, 18.074], [-10.505, -1.463, 18.159], [-7.119, 1.08, 18.274], [-7.971, -4.866, 18.28], [-4.584, -2.346, 18.302], [-1.135, 0.258, 18.334], [-6.802, -2.84, 19.53], [-8.729, -1.703, 19.52], [-9.352, 0.551, 19.534], [-4.211, -6.262, 19.544], [-10.166, -5.418, 19.555], [-5.307, 0.831, 19.565], [-12.07, -4.262, 19.569], [-6.157, -5.112, 19.584], [-2.774, -2.543, 19.596], [-3.378, -0.29, 19.615], [-2.536, -5.031, 20.373], [-8.488, -4.179, 20.399], [-7.64, 1.762, 20.409], [-5.109, -1.631, 20.429], [-5.927, -7.573, 20.441], [-7.097, -0.422, 20.48], [-10.463, -2.956, 20.476], [-4.535, -3.812, 20.493], [-7.928, -6.362, 20.507], [-1.124, -1.268, 20.51], [-2.294, -3.255, 21.777], [-5.688, -5.791, 21.786], [-4.85, 0.151, 21.787], [-8.245, -2.4, 21.764], [-7.386, 3.548, 21.78], [-2.912, -1.001, 21.841], [-6.315, -3.546, 21.824], [-5.462, 2.398, 21.829], [-8.863, -0.153, 21.823], [-3.753, -6.946, 21.822], [-9.084, 2.33, 22.666], [-3.986, -4.466, 22.661], [-3.141, 1.484, 22.668], [-6.548, -1.069, 22.657], [-9.937, -3.614, 22.655], [-4.556, -2.287, 22.731], [-7.951, -4.83, 22.728], [-7.103, 1.109, 22.727], [-10.497, -1.437, 22.725], [-1.149, 0.266, 22.731], [-9.33, 0.544, 24.021], [-4.23, -6.251, 24.02], [-3.382, -0.305, 24.023], [-6.786, -2.852, 24.018], [-10.18, -5.402, 24.018], [-2.766, -2.554, 24.076], [-6.165, -5.101, 24.073], [-5.318, 0.845, 24.075], [-8.717, -1.703, 24.074], [-12.109, -4.25, 24.079], [-2.534, -5.036, 24.914], [-5.932, -7.584, 24.911], [-5.087, -1.635, 24.907], [-8.488, -4.184, 24.908], [-7.633, 1.761, 24.913], [-1.121, -1.267, 24.969], [-4.52, -3.816, 24.965], [-7.922, -6.363, 24.966], [-7.075, -0.416, 24.967], [-10.47, -2.963, 24.972], [-2.286, -3.251, 26.262], [-5.691, -5.8, 26.254], [-4.838, 0.152, 26.258], [-8.247, -2.399, 26.263], [-7.386, 3.547, 26.264], [-2.9, -0.998, 26.321], [-6.308, -3.549, 26.307], [-5.457, 2.396, 26.323], [-8.855, -0.153, 26.336], [-3.752, -6.946, 26.331], [-9.077, 2.333, 27.164], [-3.984, -4.465, 27.152], [-3.138, 1.481, 27.16], [-6.538, -1.061, 27.148], [-9.942, -3.611, 27.171], [-4.549, -2.279, 27.184], [-7.954, -4.836, 27.197], [-7.099, 1.11, 27.213], [-10.502, -1.439, 27.239], [-1.15, 0.264, 27.203]]}, "structure_relaxed_in_r2scan": {"lattice_angstrom": [[-8.495, 4.248, 0.0], [-4.247, -8.496, 0.0], [5.945, 1.859, 46.797]], "species": ["Co", "Co", "Co", "Co", "Co", "Si", "Si", "Si", "Si", "Si", "Si", "Si", "Co", "Si", "Co", "Si", "Co", "Co", "Si", "Co", "Co", "Co", "Si", "Co", "Si", "Co", "Co", "Si", "Si", "Si", "Si", "Si", "Si", "Co", "P", "Co", "Co", "Co", "Co", "Si", "P", "P", "P", "P", "P", "In", "In", "In", "In", "In", "As", "As", "As", "As", "As", "In", "In", "In", "In", "In", "P", "P", "P", "P", "P", "In", "In", "In", "In", "In", "As", "As", "As", "As", "As", "In", "In", "In", "In", "In", "P", "P", "P", "P", "P", "In", "In", "In", "In", "In", "As", "As", "As", "As", "As", "In", "In", "In", "In", "In", "P", "P", "P", "P", "P", "In", "In", "In", "In", "In", "As", "As", "As", "As", "As", "In", "In", "In", "In", "In", "P", "P", "P", "P", "P", "In", "In", "In", "In", "In", "As", "As", "As", "As", "As", "In", "In", "In", "In", "In", "P", "Co", "Si", "Co", "Si", "Co", "Co", "Si", "Si", "Co", "Si", "Si", "Si", "Si", "Si", "Si", "Co", "Co", "Co", "Co", "Co", "Co", "Si", "Co", "Co", "Co", "Si", "Si", "Si", "Si", "Co", "Si", "Si", "Si", "Si", "Si", "Co", "Co", "Co", "Co", "Co", "Co", "Co", "Co", "Co", "Co", "Si", "Si", "Si", "Si", "Si", "Si", "Si", "Si", "Si", "Si", "Co", "Co", "Co", "Co", "Co", "Co", "Co", "Co", "Co", "Co", "Si", "Si", "Si", "Si", "Si", "Si", "Si", "Si", "Si", "Si", "Co", "Co", "Co", "Co", "Co", "Co", "Co", "Co", "Co", "Co", "Si", "Si", "Si", "Si", "Si", "Si", "Si", "Si", "Si", "Si", "Co", "Co", "Co", "Co", "Co"], "cartesian_positions_angstrom": [[-8.498, 3.784, -18.294], [-5.933, 0.384, -18.257], [-3.398, -3.008, -18.247], [-9.331, -2.17, -18.267], [-6.791, -5.566, -18.238], [-7.867, 1.527, -18.224], [-8.722, -4.425, -18.212], [-1.941, 0.696, -18.194], [-2.771, -5.25, -18.205], [-5.314, -1.828, -18.177], [-11.014, -3.503, -17.416], [-1.708, -1.813, -17.402], [-6.214, 2.823, -17.375], [-7.624, -0.961, -17.37], [-7.042, -3.129, -17.348], [-5.074, -4.33, -17.346], [-9.645, 0.27, -17.309], [-4.499, -6.505, -17.297], [-4.304, 1.594, -17.298], [-3.705, -0.55, -17.21], [-7.377, 0.835, -16.052], [-1.474, -0.049, -16.063], [-8.033, 3.079, -16.058], [-4.803, -2.514, -15.991], [-6.325, -6.262, -15.976], [-8.218, -5.141, -15.951], [-10.782, -1.766, -15.933], [-8.836, -2.916, -15.983], [-2.927, -3.788, -15.785], [-5.448, -0.228, -15.646], [-3.98, -7.361, -15.195], [-9.062, -0.418, -15.164], [-6.49, -3.813, -15.157], [-10.508, -4.213, -15.12], [-3.067, -1.332, -15.147], [-9.671, 1.749, -15.102], [-7.166, -1.698, -15.108], [-4.636, -5.071, -14.976], [-3.516, 0.826, -14.795], [-6.808, 2.118, -14.283], [-8.936, -5.764, -13.99], [-10.487, -2.416, -13.768], [-5.608, -6.894, -13.729], [-8.284, -1.96, -13.256], [-8.682, 2.05, -13.108], [-4.088, -4.501, -12.556], [-4.144, 0.161, -12.39], [-8.398, -4.233, -11.931], [-0.12, 0.027, -11.904], [-8.465, 0.007, -11.624], [-6.146, -4.282, -10.617], [-6.131, 0.003, -10.52], [-10.624, -4.22, -10.502], [-2.297, -4.264, -10.498], [-2.277, 0.02, -10.442], [-6.354, 2.131, -8.955], [-10.632, -2.116, -8.931], [-6.374, -6.321, -8.952], [-6.332, -2.178, -8.996], [-2.153, -2.136, -8.945], [-8.495, -6.372, -7.501], [-8.495, -2.124, -7.501], [-4.247, -6.372, -7.501], [-4.247, -2.124, -7.501], [-8.495, 2.124, -7.501], [-8.495, -4.248, -6.048], [-8.495, 0.0, -6.048], [-4.247, -4.248, -6.048], [-4.247, 0.0, -6.048], [0.0, 0.0, -6.048], [-10.618, -4.248, -4.501], [-10.618, 0.0, -4.501], [-6.371, -4.248, -4.501], [-6.371, 0.0, -4.501], [-2.124, 0.0, -4.501], [-6.371, 2.124, -2.952], [-10.618, -2.124, -2.952], [-6.371, -6.372, -2.952], [-6.371, -2.124, -2.952], [-2.124, -2.124, -2.952], [-8.495, -6.372, -1.5], [-8.495, -2.124, -1.5], [-4.247, -6.372, -1.5], [-4.247, -2.124, -1.5], [-8.495, 2.124, -1.5], [-8.495, -4.248, -0.047], [-8.495, 0.0, -0.047], [-4.247, -4.248, -0.047], [-4.247, 0.0, -0.047], [0.0, 0.0, -0.047], [-10.618, -4.248, 1.5], [-10.618, 0.0, 1.5], [-6.371, -4.248, 1.5], [-6.371, 0.0, 1.5], [-2.124, 0.0, 1.5], [-6.371, 2.124, 3.048], [-10.618, -2.124, 3.048], [-6.371, -6.372, 3.048], [-6.371, -2.124, 3.048], [-2.124, -2.124, 3.048], [-8.495, -6.372, 4.501], [-8.495, -2.124, 4.501], [-4.247, -6.372, 4.501], [-4.247, -2.124, 4.501], [-8.495, 2.124, 4.501], [-8.495, -4.248, 5.954], [-8.495, 0.0, 5.954], [-4.247, -4.248, 5.954], [-4.247, 0.0, 5.954], [0.0, 0.0, 5.954], [-10.618, -4.248, 7.501], [-10.618, 0.0, 7.501], [-6.371, -4.248, 7.501], [-6.371, 0.0, 7.501], [-2.124, 0.0, 7.501], [-6.399, 2.115, 9.055], [-10.612, -2.122, 9.034], [-6.392, -6.377, 9.049], [-6.33, -2.126, 9.053], [-2.113, -2.114, 9.07], [-8.474, -2.146, 10.441], [-4.25, -6.363, 10.463], [-4.273, 2.046, 10.495], [-8.496, 2.149, 10.541], [-4.224, -2.099, 10.553], [-8.491, -0.046, 11.911], [-8.557, -4.292, 11.857], [-4.224, -4.263, 11.943], [-12.715, -4.177, 11.982], [-4.266, -0.004, 12.088], [-6.422, -4.288, 13.358], [-10.583, -0.214, 13.5], [-2.072, -0.017, 13.594], [-10.569, -4.2, 13.535], [-6.458, 0.054, 13.595], [-1.607, -2.309, 14.921], [-6.784, -2.201, 14.936], [-6.092, -6.299, 15.042], [-7.068, 2.235, 15.066], [-10.004, -2.2, 15.267], [-4.261, -1.949, 16.134], [-8.198, -2.376, 17.168], [-3.763, -7.061, 17.247], [-2.336, -3.138, 17.298], [-8.86, -0.13, 17.318], [-4.78, 0.057, 17.368], [-7.338, 3.496, 17.333], [-5.4, 2.29, 17.337], [-6.276, -3.666, 17.332], [-5.645, -5.845, 17.4], [-2.776, -0.941, 17.518], [-9.914, -3.659, 17.985], [-3.154, 1.474, 18.06], [-6.592, -1.063, 18.046], [-3.979, -4.515, 18.031], [-9.076, 2.335, 18.102], [-10.514, -1.466, 18.121], [-7.132, 1.092, 18.26], [-7.98, -4.861, 18.26], [-4.574, -2.345, 18.291], [-1.138, 0.27, 18.328], [-6.817, -2.84, 19.488], [-8.744, -1.702, 19.515], [-9.369, 0.541, 19.511], [-4.22, -6.258, 19.509], [-10.178, -5.42, 19.521], [-5.317, 0.83, 19.571], [-12.078, -4.259, 19.572], [-6.168, -5.107, 19.579], [-2.783, -2.545, 19.616], [-3.392, -0.302, 19.603], [-2.552, -5.032, 20.387], [-8.506, -4.177, 20.394], [-7.652, 1.765, 20.412], [-5.129, -1.631, 20.433], [-5.942, -7.57, 20.444], [-7.109, -0.419, 20.458], [-10.476, -2.953, 20.453], [-4.545, -3.817, 20.481], [-7.938, -6.354, 20.487], [-1.128, -1.266, 20.496], [-2.302, -3.243, 21.793], [-5.698, -5.783, 21.79], [-4.859, 0.163, 21.798], [-8.25, -2.387, 21.759], [-7.39, 3.56, 21.79], [-2.924, -1.0, 21.852], [-6.328, -3.548, 21.83], [-5.474, 2.397, 21.836], [-8.876, -0.152, 21.83], [-3.765, -6.946, 21.83], [-9.09, 2.336, 22.674], [-3.996, -4.463, 22.668], [-3.15, 1.49, 22.675], [-6.556, -1.064, 22.664], [-9.942, -3.609, 22.659], [-4.578, -2.286, 22.726], [-7.969, -4.828, 22.722], [-7.124, 1.11, 22.723], [-10.515, -1.438, 22.721], [-1.168, 0.267, 22.729], [-9.344, 0.539, 24.035], [-4.244, -6.256, 24.036], [-3.397, -0.308, 24.038], [-6.801, -2.856, 24.033], [-10.194, -5.405, 24.034], [-2.777, -2.55, 24.085], [-6.174, -5.097, 24.082], [-5.328, 0.85, 24.083], [-8.726, -1.698, 24.082], [-12.117, -4.245, 24.086], [-2.548, -5.033, 24.922], [-5.945, -7.582, 24.922], [-5.101, -1.634, 24.918], [-8.499, -4.181, 24.918], [-7.646, 1.764, 24.922], [-1.123, -1.264, 24.974], [-4.524, -3.812, 24.971], [-7.926, -6.358, 24.975], [-7.079, -0.412, 24.976], [-10.47, -2.957, 24.977], [-2.294, -3.241, 26.286], [-5.697, -5.791, 26.283], [-4.848, 0.165, 26.284], [-8.254, -2.389, 26.294], [-7.396, 3.559, 26.292], [-2.914, -0.998, 26.329], [-6.321, -3.55, 26.323], [-5.473, 2.398, 26.339], [-8.87, -0.152, 26.346], [-3.767, -6.946, 26.342], [-9.086, 2.334, 27.175], [-3.994, -4.465, 27.168], [-3.145, 1.482, 27.168], [-6.544, -1.06, 27.162], [-9.948, -3.614, 27.174], [-4.566, -2.28, 27.2], [-7.97, -4.837, 27.218], [-7.118, 1.106, 27.236], [-10.517, -1.441, 27.251], [-1.167, 0.263, 27.223]]}}], "notes_on_the_results": {"notes": ["in cell 1 the two interfaces together are rich in the semiconductor's anions, as the search could choose among a face's endings and add atoms; a real contact with fewer to draw on could have another barrier", "at electron barriers under 0.10 eV the Fermi level is inside r²SCAN's own conduction band, whose electrons may hold the barrier up", "the search could add or remove atoms at the chemical potentials given, as if from a reservoir, and the interface energy includes what that gained; had the two crystals been their only source, with pure elements left over or the alloy's proportions shifted, the same cells would give 1.71 J/m², or less if those elements reacted in turn", "along (001) this ordered alloy is a stack of pure planes, and the search tried only three of each face's four endings, so which parent compound's layer meets the contact, and a surplus of up to a plane, may come from that limit or from only a slight preference"]}, "run_times": ["structure search with the learned potential PET-MAD, 3 runs (97 to 241 atoms): 820 to 2,075 s each on 16 vCPUs (AMD EPYC).", "r²SCAN relaxation in our DFT code (97 atoms): 104 s on 16 vCPUs (AMD EPYC).", "r²SCAN single point in our DFT code (97 atoms): 658 s on 16 vCPUs (AMD EPYC).", "r²SCAN relaxation in our DFT code, 2 runs (240 to 241 atoms): 225 to 380 s each on 60 vCPUs (Intel Xeon).", "r²SCAN single point in our DFT code, 2 runs (240 to 241 atoms): 364 to 515 s each on 60 vCPUs (AMD EPYC, Intel Xeon)."]}